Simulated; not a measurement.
{"formula": "La2ScNiIr2Sn3", "space_group": "Amm2", "property": "Bader charges", "method": {"name": "r²SCAN, with Bader's analysis of the density", "program": "our DFT code", "known_error": "In our tests on over 100 crystals, our DFT code's and VASP's mean charges of an element differed by 0.01 e in the median, and by about 0.3 e at most, in perchlorates, where our DFT code's match a calculation with all the electrons."}, "notes": ["Sites are numbered by element in the order of the structure's list, and are given only where an element's atoms differ by 0.05 e or more.", "A Bader charge is not an oxidation state: in a salt it's usually smaller, and in an alloy it also counts how the atoms share the space.", "Our own script averages the atoms' charges, and gives any maximum of the density on a bond between two like atoms of a non-metal or metalloid to those atoms.", "Electrons between the atoms, as in an electride, count as an atom's unless the density has a maximum there.", "The values leave out spin–orbit coupling."], "values": {"mean_charges_e": {"La": 1.44, "Sc": 1.62, "Ni": -0.75, "Ir": -1.67, "Sn": -0.14}, "charges_of_unlike_sites_e": {"Sn1": -0.06, "Sn2": -0.18}, "mean_basin_volumes_Å3": {"La": 20.9, "Sc": 11.4, "Ni": 16.6, "Ir": 27.4, "Sn": 23.0}}, "structure": {"cell": {"a": 4.043, "b": 12.663, "c": 7.556}, "sites": [["La", "4d", 0, 0.2074, 0], ["Sc", "2a", 0, 0, 0.3888], ["Ni", "2a", 0, 0, 0.7759], ["Ir", "4e", 0.5, 0.1437, 0.2977], ["Sn", "2b", 0.5, 0, 0.0289], ["Sn", "4e", 0.5, 0.1208, 0.6645]], "relaxed_in": "r²SCAN", "starting_structure": "a calculated one from the Open Quantum Materials Database"}, "ground_state": {"method": "r²SCAN", "program": "our DFT code", "energy_above_hull_meV_per_atom": 97, "magnetic_order": "none"}, "run_times": {"this_property": ["Our DFT code, r²SCAN single point with Bader charges (9 atoms, 480 k-points): 46 s on 4 vCPUs (AMD EPYC)."]}}